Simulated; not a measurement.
{"formula": "Ti3AlC", "space_group": "Pm-3m", "property": "electron–phonon coupling and superconductivity", "method": {"name": "An attempt at harmonic phonons and their coupling to the electrons by linear response in r²SCAN, without spin–orbit coupling, and then at the isotropic Eliashberg equations, with an assumed μ* of 0.13, the conventional value (arXiv:cond-mat/9604124), which we take at the phonons' root mean square energy", "program": "dft", "known_error": "In our tests, several metals that have been made had an imaginary phonon in PBEsol, and of the 48 that didn't, three had one in r²SCAN."}, "notes": ["The DFT code relaxed the crystal again in r²SCAN, where its volume is the same. Linear response gave its harmonic phonons and their coupling to the electrons, on a mesh that stands for a supercell 13 Å wide. The electrons' smearing of 0.4 eV, with which the phonons were calculated, can hide a weak charge-density wave."], "caution": "Some of these results are doubtful; see the notes after them.", "structure": {"cell": {"a": 4.167}, "sites": [["Ti", "3c", 0, 0.5, 0.5], ["Al", "1a", 0, 0, 0], ["C", "1b", 0.5, 0.5, 0.5]], "relaxed_in": "r²SCAN", "starting_structure": "a calculated one from the Materials Project"}, "values": {"electron_phonon_coupling_lambda": null, "superconducting_temperature_K": null}, "ground_state": {"method": "r²SCAN", "program": "dft", "energy_above_hull_meV_per_atom": 0, "magnetic_order": "none"}, "notes_on_the_results": {"notes": ["No value is given. In r²SCAN it has an imaginary harmonic phonon, of 5.9i meV at q = (0.5, 0.5, 0) in the reciprocal axes of the cell that is given. The crystal may distort, or be held by its atoms' own motion, or the functional may be wrong. In that phonon, Ti has 100% of the atoms' mean square displacement. Of the mean square motion between Ti and its nearest neighbours (C), nearly all is across the bonds. The run stops at the first phonon past about 2.5i meV, so any that it hadn't reached may be more strongly imaginary. There were 2 runs, in which the phonons' mesh, the k-points and the Fermi surface's mesh stood for supercells of the following widths. At 13, 38 and 100 Å, some phonons came out imaginary between the calculated wavevectors, and λ was 0.29. The run at 14, 43 and 115 Å gave this result. The last run that gave numbers is the one at 13, 38 and 100 Å.", "The run's numbers follow all the same. They may be far off.", "Coupling: λ = 0.29, with 0.51 states per eV per atom at r²SCAN's Fermi level. The phonons that couple have a logarithmic mean of 23.1 meV and a root mean square of 30.2 meV, so λ⟨ω²⟩ = 268 meV². That product goes inversely as the mass of the atoms that move, so it weighs light atoms most, and compares the strength of scattering only between crystals of like masses. The highest phonon is 85.7 meV.", "Phonons under 23.1 meV give half of λ. By wavevector, the 37% of the zone that couples most strongly gives half. The three lowest of the 15 branches give 41%. By the atoms that move, Ti gives 0.23, Al gives 0.05 and C gives 0.02.", "Transition: the isotropic Eliashberg equations give none down to 0.1 K with an assumed repulsion of μ* = 0.13, or even 0.10.", "The coupling makes the electrons 1 + λ = 1.29 times as heavy, and with that their heat capacity over the temperature is γ = 7.75 mJ/(mol K²) per formula unit. The bands alone give a plasma energy of E = 3.2 eV and a Fermi speed of v = 0.33 × 10⁶ m/s, in the mean over directions. With no isotropic transition, no gap, penetration depth or coherence length is given.", "With an eighth of the points on the mesh for the Fermi surface, λ comes out 1% higher. The full mesh's density of states is within 3% of the converged one. These numbers are from the run at 13, 38 and 100 Å. The phonons were calculated directly at none of the wavevectors that would double the primitive cell, so an instability there could be missed. The usual correction of the interpolated phonons, from the Fermi surface's mesh, couldn't be had, so they are interpolated plainly, which can put λ a fifth or more off."]}, "run_times": {"this_property": ["r²SCAN single point, 2 runs (5 atoms): 4 s (128 k-points) and 5 s (1,372 k-points) on 4 vCPUs (AMD EPYC).", "r²SCAN relaxation (5 atoms, 500 k-points, 2 steps): 5 s on 4 vCPUs (AMD EPYC).", "r²SCAN DFPT electron–phonon coupling with its ground state, Boltzmann resistivity and Eliashberg equations (5 atoms, 9×9×9 k-mesh, 3×3×3 q-mesh, 24×24×24 fine k- and q-mesh): 11 min on 16 vCPUs (AMD EPYC).", "r²SCAN DFPT electron–phonon coupling with its ground state, Boltzmann resistivity and Eliashberg equations, stopped early after an imaginary phonon (5 atoms, 864 k-points, 32-point q-mesh): 8.5 min on 16 vCPUs (AMD EPYC).", "Together these used 5.1 vCPU-hours."]}}